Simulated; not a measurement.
{"formula": "C6H14ClNO", "space_group": "P2_1", "property": "effective masses", "method": {"name": "r²SCAN+rVV10 without spin–orbit coupling or phonons, as the bare bands' conductivity masses, averaged over each edge's carriers at 300 K", "program": "The DFT code and BoltzTraP2 26.3.1"}, "notes": ["A carrier's mass is the harmonic mean over directions.", "The distance to the next band is the least at one k-point, among the states within 0.1 eV of the edge.", "Values are capped at 50 mₑ. A heavier mass is only rough, and the interpolation's noise can make it far too light.", "Coordinates of k are in the reciprocal axes of the conventional cell.", "The remaining notes are on the crystal's structure and ground state.", "In a crystal of molecules, the gap in r²SCAN+rVV10 was typically 35 to 45% narrower than by G₀W₀ in our tests."], "caution": "Some of these results are doubtful; see the notes after them.", "structure": {"cell": {"a": 6.5, "b": 7.117, "c": 8.582, "beta": 101.77}, "sites": [["C", "2a", -0.0113, -0.0038, 0.2979], ["C", "2a", 0.1464, 0.4373, 0.5854], ["C", "2a", 0.3284, 0.5456, 0.9138], ["C", "2a", 0.3576, 0.5386, 0.625], ["C", "2a", 0.4247, 0.5047, 0.3646], ["C", "2a", 0.4661, 0.5, 0.7962], ["H", "2a", 0.0289, 0.4832, 0.9497], ["H", "2a", 0.0165, 0.1479, 0.3016], ["H", "2a", 0.0621, 0.4706, 0.4648], ["H", "2a", 0.1398, 0.3033, 0.874], ["H", "2a", 0.1726, 0.285, 0.5928], ["H", "2a", 0.14, 0.9247, 0.3211], ["H", "2a", 0.2955, 0.696, 0.9168], ["H", "2a", 0.3115, 0.3951, 0.3152], ["H", "2a", 0.3287, 0.6906, 0.6073], ["H", "2a", 0.4015, 0.4987, 0.0332], ["H", "2a", 0.3475, 0.6414, 0.3401], ["H", "2a", 0.3892, 0.0817, 0.1722], ["H", "2a", 0.5106, 0.3514, 0.8061], ["H", "2a", 0.4398, 0.9985, 0.6922], ["O", "2a", 0.5012, 0.48, 0.5302], ["N", "2a", 0.1214, 0.4495, 0.8674], ["Cl", "2a", 0.12, 0.0166, 0.8602]], "relaxed_in": "r²SCAN+rVV10", "starting_structure": "a measured one from the Crystallography Open Database"}, "values": {"electron_mass_mₑ": 1.2, "electron_masses_by_direction_mₑ": {"at 7° from [10−1]": 0.88, "along b": 1.4, "at 23° from [101]": 1.8}, "electron_density_of_states_mass_mₑ": 1.2, "effective_density_of_conduction_states_at_300_K_per_cm3": 3.5e+19, "conduction_bottom_at": "Γ", "distance_to_the_next_conduction_band_eV": 0.73, "hole_mass_mₑ": 13, "hole_masses_by_direction_mₑ": {"along b": 4.6, "at 6° from the normal to the ab plane": "over 50", "at 6° from a": "over 50"}, "hole_density_of_states_mass_mₑ": 14, "effective_density_of_valence_states_at_300_K_per_cm3": 1.3e+21, "valence_top_at": "zone-boundary point k = (0.5, 0, −0.5)", "distance_to_the_next_valence_band_eV": 0.03}, "ground_state": {"method": "r²SCAN+rVV10", "program": "dft", "energy_above_hull_meV_per_atom": 124, "magnetic_order": "none"}, "notes_on_the_results": {"notes": ["Holes, whose edge lies at the zone-boundary point k = (0.5, 0, −0.5): 4.58 mₑ along b, 210 at 6° from the normal to the ab plane and 220 at 6° from a, with a harmonic mean of 13.2. Their density-of-states mass, with all bands and valleys, is 14.1 mₑ. At the edge's own wavevector, the next band lies 0.24 eV lower. Among the states within 0.1 eV of the edge, that vertical distance falls to about 0.03 eV.", "HSE06 puts the valence top at zone-boundary point k = (0, 0, 0.5), so the holes' masses may differ from these.", "The remaining notes are on the crystal's structure and ground state.", "Its volume ends 7% smaller than in the measured structure from which it began. The calculation leaves out thermal and zero-point expansion.", "Learned potentials relaxed some other structures of this formula and put them higher, and DFT didn't calculate them, so one may still be lower."], "on_the_method": {"known_error": "We have no test on crystals of molecules or on bands as narrow as its holes', whose masses depend strongly on the functional, and whose real carriers often hop as small polarons."}}, "run_times": {"this_property": ["r²SCAN+rVV10 single point with band energies, 6 runs (46 atoms, 24 k-points): from 7 s (bands at 1 k-point) to 49 s (bands at 320 k-points) on 16 vCPUs, summing to 2.4 min.", "BoltzTraP2, band interpolation and Boltzmann transport (46 atoms, 6 bands, 558 irreducible k-points): 5 s on 4 vCPUs (AMD EPYC).", "Together these used 38 vCPU-minutes."]}}